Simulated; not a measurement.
{"formula": "C14H10O4S2", "space_group": "C2/c", "property": "band gap", "method": {"name": "HSE06, without phonons or spin–orbit coupling, but for the values that name the coupling", "program": "dft", "known_error": ""}, "notes": ["Coordinates of k are in the reciprocal axes of the conventional cell."], "values": {"band_gap_eV": 3.25, "gap_type": "direct", "valence_top_at": "zone-boundary point k = (0.5, 0.5, −0.5)", "conduction_bottom_at": "zone-boundary point k = (0.5, 0.5, −0.5)", "least_direct_gap_eV": 3.25, "band_gap_with_spin_orbit_eV": 3.25}, "structure": {"cell": {"a": 14.682, "b": 4.894, "c": 17.219, "beta": 92.46}, "sites": [["C", "8f", 0.0625, 0.2054, 0.0499], ["C", "8f", 0.0692, 0.1612, 0.6481], ["C", "8f", 0.1136, -0.0131, 0.0918], ["C", "8f", 0.1158, 0.3669, 0.6886], ["C", "8f", 0.2043, 0.0686, 0.5763], ["C", "8f", 0.2064, 0.4254, 0.6726], ["C", "8f", 0.2503, 0.2751, 0.6169], ["H", "8f", -0.0013, 0.116, 0.6591], ["H", "8f", 0.0697, 0.4895, 0.9738], ["H", "8f", 0.1797, 0.1769, 0.3956], ["H", "8f", 0.2383, 0.0474, 0.0327], ["H", "8f", 0.2421, 0.4105, 0.2035], ["O", "8f", 0.0174, 0.2591, 0.4361], ["O", "8f", 0.108, 0.3355, -0.0026], ["S", "8f", 0.0683, 0.4322, 0.2626]], "relaxed_in": "r²SCAN+rVV10", "starting_structure": "a measured one from the Crystallography Open Database"}, "ground_state": {"method": "r²SCAN+rVV10", "program": "dft", "energy_above_hull_meV_per_atom": 175, "band_gap_eV": 2.5, "magnetic_order": "none"}, "notes_on_the_results": {"notes": ["Spin–orbit coupling doesn't change the gap in r²SCAN on this structure, and so is taken not to change HSE06's.", "The remaining notes are on the crystal's structure and ground state.", "Its volume ends 6% smaller than in the measured structure from which it began. The calculation leaves out thermal and zero-point expansion."]}, "run_times": {"this_property": ["HSE06 single point with band energies (60 atoms, 15 k-points, bands at 8 k-points): 62 s on 16 vCPUs (Intel Xeon).", "r²SCAN single point, 2 runs (60 atoms): 5 s (15 k-points) and 23 s (80 k-points) on 16 vCPUs.", "r²SCAN single point with band energies, 2 runs (60 atoms, 15 k-points): 9 s (bands at 18 k-points) and 29 s (bands at 35 k-points) on 16 vCPUs.", "r²SCAN+SOC single point with band energies (60 atoms, 15 k-points, with a search for the band edges over many further k-points): 29 s on 16 vCPUs (AMD EPYC).", "Together these used 42 vCPU-minutes.", "Of these, the runs added for a study of the band edges with spin–orbit coupling (methods run: r²SCAN, r²SCAN+SOC) used 25 vCPU-minutes.", "A calculation may also rest on runs that weren't added for it."]}}